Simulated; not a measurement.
{"formula": "Fe2Al", "space_group": "P-3m1", "property": "phonon-limited electrical resistivity", "method": {"name": "Harmonic phonons and their coupling to each spin's electrons by linear response in PBEsol, without spin–orbit coupling, and then the Boltzmann equation with the spins held in the ground state's order, whose result our own script scales to the converged plasma energies", "program": "dft", "known_error": "It leaves out magnons and disorder of the spins, and in our tests it gave 0.24 to 0.79 times the measured resistivities of seven magnets that are ordered at 300 K, and Fe's current a polarisation of 21%, against 77% measured in a film (arXiv:2412.20531)."}, "notes": ["The mesh of phonons stands for a supercell 12 Å wide.", "The resistivity that is given without an axis is the inverse of the conductivity's mean over directions, any mean free path is a mean too, and each plasma energy a root mean square.", "The current is shared between the spins by Ziman's formula, as if only phonons scattered, and no collision flipped a spin.", "Magnons and disorder of the spins are left out. They add to the resistivity and mix the two spins' currents, the more so the nearer the ordering temperature is, which isn't calculated here.", "A magnet's phonons are interpolated plainly, with no correction from the mesh for the Fermi surface, which can put λ a fifth or more off.", "These numbers are for spins that are held in order, which can itself make directions differ. If the real crystal orders only below 300 K, or not at all, then at 300 K its current isn't polarised, and any disordered moments may scatter more than the phonons do.", "It's in PBEsol since we don't run r²SCAN's linear response on magnets.", "The remaining notes are on the crystal's structure and ground state.", "r²SCAN can give a metal moments that are too large, or that the real one lacks, and can choose the wrong order."], "caution": "Some of these results are doubtful; see the notes after them.", "structure": {"cell": {"a": 4.086, "c": 2.556}, "sites": [["Fe", "2d", "1/3", "2/3", 0.3775], ["Al", "1a", 0, 0, 0]], "relaxed_in": "r²SCAN", "starting_structure": "a calculated one from the Alexandria database"}, "values": {"resistivity_300K_microohm_cm": 8.0, "resistivity_by_axis_300K_microohm_cm": {"a": 7.3, "c": 9.8}, "current_weighted_mean_free_path_300K_nm": 15, "currents_spin_polarisation_towards_the_majority_percent": 66, "largest_size_of_that_polarisation_along_any_direction_percent": 72, "carriers_by_spin": {"majority": {"plasma_energy_eV": 4.6, "states_at_fermi_level_per_eV_per_atom": 0.25, "electron_phonon_coupling_lambda": 0.17, "transport_electron_phonon_coupling": 0.19}, "minority": {"plasma_energy_eV": 3.1, "states_at_fermi_level_per_eV_per_atom": 0.34, "electron_phonon_coupling_lambda": 0.43, "transport_electron_phonon_coupling": 0.44}}}, "ground_state": {"method": "r²SCAN", "program": "dft", "energy_above_hull_meV_per_atom": 0, "magnetic_order": "ferromagnetic"}, "notes_on_the_results": {"notes": ["The values aren't for the structure given, but for the one to which it relaxes again in PBEsol, where its volume is 4.4% smaller. The moments within its atoms' spheres are 18% below the ground state's, and its net moment is 4.12 μB per formula unit, against the ground state's 4.80.", "Any mean free path isn't scaled to the converged plasma energies, and its convergence wasn't checked. With an eighth of the points on the mesh for the Fermi surface, the resistivity differs by up to 2%. For any spin that carries much of the current, the full mesh's density of states is within 3% of the converged one. The phonons' own mesh wasn't refined. At q = (0.5, 0, 0) and q = (0.5, 0, 0.5) in the reciprocal axes of the cell that is given, where a distortion would double the primitive cell, the phonons are merely interpolated, so an instability there could be missed."]}, "run_times": {"this_property": ["PBEsol single point (3 atoms, 243 k-points, spin-polarised): 9 s on 4 vCPUs (Intel Xeon).", "PBEsol relaxation (3 atoms, 1,125 k-points, spin-polarised, 7 steps): 22 s on 4 vCPUs (Intel Xeon).", "PBEsol relaxation (3 atoms, 6,561 k-points, spin-polarised, 7 steps): 14 s on 16 vCPUs (AMD EPYC).", "PBEsol DFPT electron–phonon coupling with its ground state and Boltzmann resistivity (3 atoms, 972 k-points, 36-point q-mesh, 18,432-point fine k- and q-mesh, spin-polarised): 11 min on 16 vCPUs (AMD EPYC).", "Together these used 2.9 vCPU-hours."]}}